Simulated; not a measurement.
{"subject": "Diffusion of Be along the Σ5 (210)[001] symmetric tilt boundary of Mo (bcc)", "series": ["Solutes and the host's own atoms diffusing along the Σ5 (210)[001] symmetric tilt boundary of Mo (bcc), in which the moving element changes", "Diffusion of Be along grain boundaries of Mo (bcc), in which the boundary changes", "Diffusion of Be along the Σ5 (210)[001] symmetric tilt boundary of metals, in which the host changes"], "method": "Plane-wave PAW r²SCAN, at a cutoff of 450 eV, with no spin–orbit coupling, zero-point energy, tunnelling or entropy. The periodic cell has 146 sites and one defect, 7.0 Å from its images. Its size is fixed, as are the atoms at its second boundary, 13.1 Å away. The perfect crystal's cell has 128 sites, and meshes that are about as dense. A learned potential proposed the defect's forms and the hops between them, some of several atoms at once, within about 4.5 Å of the boundary. An optimiser of ours then relaxed on r²SCAN's forces the forms that might be lowest, and the forms and saddles of the lowest routes, aiming at 0.03 eV/Å, on 4 k-points and with a Gaussian smearing of 0.25 eV. Those runs had no spin. It passed by those of the host's hops that the potential, corrected by the case's DFT results, put about 0.3 eV or more under their route's top. For some lesser hop it found only a path that stays under the route's top, and no saddle. Hops in which atoms pass from site to site in a ring round the cell were left out. Each relaxed hop was traced from end to end, in steps that move no atom by more than about 1 Å, so a short one may have no points but its ends and its top. No frequencies were calculated. Each energy is a single point on 24 k-points, with a search for lower electronic states, extrapolated from a smearing of 0.15 eV. There the program solves a few k-points and interpolates to the rest, and the search's trials take a coarser mesh. The other methods are such single points on r²SCAN's deciding structures, on 24 k-points, scaled to their own volume of Mo: PBEsol (300 eV, lengths × 0.9932) and RPBE (300 eV, lengths × 1.008). Lengths, charges and moments are r²SCAN's. A route is a chain of hops that carries Be on without end, at least partly along the named direction, and its migration barrier is its highest point over that defect's lowest form. A guest and its vacancy or extra atom travel together, within about half the cell's width, so routes on which they part are left out. Each activation energy counts from the lowest state in its own cell, so where the boundary binds the mover it can have a higher one than the crystal and still carry more. An activation energy adds the cost of forming that defect from the lowest state of Be in the same cell, with the host's atoms taken from or given to the perfect crystal.", "known_errors": "In random cases without a gap, a second search, twice as hard and on another potential, changed the easiest direction's value by 0.03 eV on average (2% of the mean value), and by over 0.1 eV in 4 of 32, and the other direction's by 0.02 eV on average (1% of the mean value), and by over 0.1 eV in 3 of 32. In tests, mostly of metals' grain boundaries, a new search in a cell of about twice the area changed the easiest direction's value by 0.15 eV on average (8% of the mean value), and by over 0.1 eV in 7 of 12, and the other direction's by 0.13 eV on average (6% of the mean value), and by over 0.1 eV in 3 of 11. One ordered boundary or interface at 0 K isn't a real one, which is more disordered and has many routes.", "lab_check": "This sort missed its lab check, of activation energies in metals. Differences between guests in one metal were off by 0.41 eV, or 148% of their measured size. Differences between metals' self-diffusion were off by 0.50 eV, or 54% of their measured size. Most guests' measurements are of the triple product, which includes segregation, and were compared with the route's top over the guest in the perfect crystal. The median of three of our higher-energy boundaries stood for a polycrystal. Each was taken in its easiest direction, though a real polycrystal needs the harder ones too.", "clean_boundary": {"method": "r²SCAN", "crystal": "bcc", "sigma": 5, "disorientation_deg": 36.87, "energy_J_m2": 2.16, "excess_volume_A": 0.24, "work_of_separation_J_m2": 4.6, "roomiest_hole_radius_A": 2.07, "roomiest_hole_radius_in_the_bulk_A": 1.76, "repeat_in_coincidence_cells": 4, "found_by": "A search of 8,089 trials on interatomic potentials, ranked by the learned PET-MAD, varied the grains' slide, the boundary's number of atoms and its repeat, at the crystal's composition. r²SCAN relaxed the lowest candidates, and this is the lowest of those that ended soundly, or the simplest that ties with it. Another form lies within 3% of its energy."}, "doubts": ["Some of these results are doubtful; see the notes after them."], "in_the_perfect_crystal": [{"defect": "Be on a site", "searched": {"PET-MAD": {"starts": 5, "forms": 1}, "r²SCAN": {"forms": 1}}, "forms": [{"form": "A", "Be": {"neighbours_A": {"Mo": [2.73, 2.73, 2.73, 2.73, 2.73, 2.73, 2.73, 2.73, 3.09, 3.1, 3.1, 3.1, 3.1, 3.1]}, "next_atom_beyond_those_A": 4.45, "Voronoi_volume_A3": 15.4, "from_the_nearest_Mo_site_A": 0.0, "Bader_charge_e": 0.71}, "over_the_lowest_form_eV": {"r²SCAN": 0.0}}], "lowest_form_over_the_lowest_state_of_Be_here_eV": {"r²SCAN": 0.0, "PBEsol": 0.0, "RPBE": 0.0}}, {"defect": "Be in place of Mo, with one Mo vacancy", "searched": {"PET-MAD": {"starts": 25, "forms": 8, "paths": 19}, "r²SCAN": {"forms": 8, "paths": 2, "further_tops_looked_at": 1}}, "forms": [{"form": "A", "Be": {"neighbours_A": {"Mo": [2.73, 2.73, 2.73, 2.73, 2.73, 2.73, 2.73, 2.74, 3.09, 3.09, 3.09, 3.09, 3.09, 3.1]}, "next_atom_beyond_those_A": 4.45, "Voronoi_volume_A3": 15.4, "from_the_nearest_Mo_site_A": 0.0, "Bader_charge_e": 0.71}, "emptiest_Mo_site_before_it_was_emptied": {"neighbours_A": {"Mo": [2.73, 2.73, 2.73, 2.73, 2.73, 2.73, 2.73, 2.73, 3.15, 3.15, 3.15, 3.15, 3.15, 3.15]}, "next_atom_beyond_those_A": 4.46, "Voronoi_volume_A3": 15.6}, "nearest_atom_to_that_site_now_A": 2.7, "Be_to_that_A": 5.23, "over_the_lowest_form_eV": {"r²SCAN": 0.0}}, {"form": "B", "Be": {"neighbours_A": {"Mo": [2.73, 2.73, 2.73, 2.73, 2.73, 2.73, 2.74, 2.74, 3.09, 3.09, 3.09, 3.09, 3.1, 3.11]}, "next_atom_beyond_those_A": 4.45, "Voronoi_volume_A3": 15.5, "from_the_nearest_Mo_site_A": 0.01, "Bader_charge_e": 0.71}, "emptiest_Mo_site_before_it_was_emptied": {"neighbours_A": {"Mo": [2.73, 2.73, 2.73, 2.73, 2.73, 2.73, 2.73, 2.73, 3.15, 3.15, 3.15, 3.15, 3.15, 3.15]}, "next_atom_beyond_those_A": 4.46, "Voronoi_volume_A3": 15.6}, "nearest_atom_to_that_site_now_A": 2.71, "Be_to_that_A": 6.86, "over_the_lowest_form_eV": {"r²SCAN": 0.01}}, {"form": "C", "Be": {"neighbours_A": {"Mo": [2.7, 2.7, 2.7, 2.72, 2.73, 2.73, 2.73, 3.09, 3.09, 3.09, 3.09, 3.09, 3.09]}, "next_atom_beyond_those_A": 4.44, "Voronoi_volume_A3": 16.7, "from_the_nearest_Mo_site_A": 0.02, "Bader_charge_e": 0.66}, "emptiest_Mo_site_before_it_was_emptied": {"neighbours_A": {"Mo": [2.73, 2.73, 2.73, 2.73, 2.73, 2.73, 2.73, 2.73, 3.15, 3.15, 3.15, 3.15, 3.15, 3.15]}, "next_atom_beyond_those_A": 4.46, "Voronoi_volume_A3": 15.6}, "nearest_atom_to_that_site_now_A": 2.67, "Be_to_that_A": 2.74, "over_the_lowest_form_eV": {"r²SCAN": 0.02}}, {"form": "D", "Be": {"neighbours_A": {"Mo": [2.73, 2.73, 2.73, 2.73, 2.73, 2.73, 2.73, 2.73, 3.08, 3.08, 3.09, 3.1, 3.1, 3.1]}, "next_atom_beyond_those_A": 4.45, "Voronoi_volume_A3": 15.4, "from_the_nearest_Mo_site_A": 0.0, "Bader_charge_e": 0.7}, "emptiest_Mo_site_before_it_was_emptied": {"neighbours_A": {"Mo": [2.73, 2.73, 2.73, 2.73, 2.73, 2.73, 2.73, 2.73, 3.15, 3.15, 3.15, 3.15, 3.15, 3.15]}, "next_atom_beyond_those_A": 4.46, "Voronoi_volume_A3": 15.6}, "nearest_atom_to_that_site_now_A": 2.7, "Be_to_that_A": 4.46, "over_the_lowest_form_eV": {"r²SCAN": 0.06}}, {"form": "E", "Be": {"neighbours_A": {"Mo": [2.7, 2.7, 2.7, 2.7, 2.73, 2.74, 2.74, 2.74, 3.05, 3.08, 3.08, 3.08, 3.08]}, "next_atom_beyond_those_A": 4.42, "Voronoi_volume_A3": 15.5, "from_the_nearest_Mo_site_A": 0.05, "Bader_charge_e": 0.61}, "emptiest_Mo_site_before_it_was_emptied": {"neighbours_A": {"Mo": [2.73, 2.73, 2.73, 2.73, 2.73, 2.73, 2.73, 2.73, 3.15, 3.15, 3.15, 3.15, 3.15, 3.15]}, "next_atom_beyond_those_A": 4.46, "Voronoi_volume_A3": 15.6}, "nearest_atom_to_that_site_now_A": 2.7, "Be_to_that_A": 3.2, "over_the_lowest_form_eV": {"r²SCAN": 0.21}}], "lowest_form_over_the_lowest_state_of_Be_here_eV": {"r²SCAN": 3.07, "PBEsol": 2.99, "RPBE": 2.77}, "main_hops": [{"hop": 1, "between_forms": ["C", "C"], "atoms_that_move_A": [["Be", 2.76]], "Be_at_the_top": {"neighbours_A": {"Mo": [2.59, 2.59, 2.59, 2.59, 2.59, 2.59]}, "next_atom_beyond_those_A": 3.39, "Voronoi_volume_A3": 18.6}, "top_over_its_two_ends_eV": {"r²SCAN": [0.5, 0.5]}, "top_over_the_lowest_form_eV": {"r²SCAN": 0.52}}, {"hop": 2, "between_forms": ["C", "E"], "atoms_that_move_A": [["Mo", 2.64]], "Mo_at_the_top": {"neighbours_A": {"Mo": [2.58, 2.59, 2.72, 2.74, 2.75], "Be": [2.67]}, "next_atom_beyond_those_A": 3.12, "Voronoi_volume_A3": 19.1, "Bader_charge_e": -0.0}, "top_over_its_two_ends_eV": {"r²SCAN": [1.27, 1.08]}, "top_over_the_lowest_form_eV": {"r²SCAN": 1.29}}], "lowest_route_in_any_direction": {"hops_in_a_repeat": 5, "repeat_A": 2.74, "highest_hop": 2, "migration_barrier_eV": {"r²SCAN": 1.29, "PBEsol": 1.21, "RPBE": 1.15}}}, {"defect": "Be as an interstitial, or on a site beside an interstitial Mo atom", "searched": {"PET-MAD": {"starts": 47, "forms": 5, "paths": 98}, "r²SCAN": {"forms": 1, "paths": 1}}, "forms": [{"form": "A", "Be": {"neighbours_A": {"Mo": [2.03, 2.03, 2.26, 2.26, 2.26, 2.26]}, "next_atom_beyond_those_A": 3.52, "Voronoi_volume_A3": 10.3, "from_the_nearest_Mo_site_A": 1.58, "Bader_charge_e": 1.01}, "over_the_lowest_form_eV": {"r²SCAN": 0.0}}], "lowest_form_over_the_lowest_state_of_Be_here_eV": {"r²SCAN": 3.15, "PBEsol": 3.23, "RPBE": 3.0}, "main_hops": [{"hop": 1, "between_forms": ["A", "A"], "atoms_that_move_A": [["Be", 1.58]], "Be_at_the_top": {"neighbours_A": {"Mo": [2.1, 2.1, 2.1, 2.1]}, "next_atom_beyond_those_A": 2.76, "Voronoi_volume_A3": 11.0, "Bader_charge_e": 0.99}, "top_over_its_two_ends_eV": {"r²SCAN": [0.81, 0.81]}, "top_over_the_lowest_form_eV": {"r²SCAN": 0.81}}], "lowest_route_in_any_direction": {"hops_in_a_repeat": 2, "repeat_A": 3.15, "highest_hop": 1, "migration_barrier_eV": {"r²SCAN": 0.81, "PBEsol": 0.73, "RPBE": 0.72}}}], "at_the_boundary": [{"defect": "Be on a site", "searched": {"PET-MAD": {"starts": 43, "forms": 27}, "r²SCAN": {"forms": 3}}, "forms": [{"form": "A", "Be": {"height_A": 0.71, "neighbours_A": {"Mo": [2.42, 2.43, 2.44, 2.44, 2.44, 2.53, 2.54, 2.57, 2.72, 2.93]}, "next_atom_beyond_those_A": 4.04, "Voronoi_volume_A3": 12.2, "from_the_nearest_Mo_site_A": 0.69, "Bader_charge_e": 1.17}, "host_atoms_well_off_their_sites": 1, "over_the_lowest_form_eV": {"r²SCAN": 0.0}}, {"form": "B", "Be": {"height_A": 0.71, "neighbours_A": {"Mo": [2.43, 2.43, 2.44, 2.44, 2.44, 2.53, 2.55, 2.57, 2.71, 2.93]}, "next_atom_beyond_those_A": 4.03, "Voronoi_volume_A3": 12.2, "from_the_nearest_Mo_site_A": 1.21, "Bader_charge_e": 1.16}, "host_atoms_well_off_their_sites": 2, "over_the_lowest_form_eV": {"r²SCAN": 0.04}}], "lowest_form_over_the_lowest_state_of_Be_here_eV": {"r²SCAN": 0.0, "PBEsol": 0.0, "RPBE": 0.0}}, {"defect": "Be in place of Mo, with one Mo vacancy", "searched": {"PET-MAD": {"starts": 329, "forms": 367, "paths": 367}, "r²SCAN": {"forms": 48, "paths": 24, "further_tops_looked_at": 10}}, "forms": [{"form": "A", "Be": {"height_A": 1.08, "neighbours_A": {"Mo": [2.49, 2.51, 2.54, 2.57, 2.61, 2.65, 2.72, 2.77, 2.98]}, "next_atom_beyond_those_A": 3.13, "Voronoi_volume_A3": 14.4, "from_the_nearest_Mo_site_A": 0.31, "Bader_charge_e": 0.74}, "emptiest_Mo_site_before_it_was_emptied": {"height_A": 0.29, "neighbours_A": {"Mo": [2.51, 2.57, 2.59, 2.64, 2.72, 2.76, 2.78, 2.94, 3.03]}, "next_atom_beyond_those_A": 3.26, "Voronoi_volume_A3": 15.8}, "nearest_atom_to_that_site_now_A": 1.51, "Be_to_that_A": 3.23, "host_atoms_well_off_their_sites": 2, "over_the_lowest_form_eV": {"r²SCAN": 0.0}}, {"form": "B", "Be": {"height_A": 1.08, "neighbours_A": {"Mo": [2.5, 2.52, 2.53, 2.57, 2.59, 2.64, 2.72, 2.77, 2.98]}, "next_atom_beyond_those_A": 3.14, "Voronoi_volume_A3": 14.4, "from_the_nearest_Mo_site_A": 0.31, "Bader_charge_e": 0.72}, "emptiest_Mo_site_before_it_was_emptied": {"height_A": 0.13, "neighbours_A": {"Mo": [2.51, 2.57, 2.58, 2.64, 2.73, 2.82, 2.86, 3.0, 3.04]}, "next_atom_beyond_those_A": 3.26, "Voronoi_volume_A3": 16.4}, "nearest_atom_to_that_site_now_A": 1.41, "Be_to_that_A": 3.14, "host_atoms_well_off_their_sites": 1, "over_the_lowest_form_eV": {"r²SCAN": 0.04}}, {"form": "C", "Be": {"height_A": 1.07, "neighbours_A": {"Mo": [2.5, 2.52, 2.54, 2.57, 2.59, 2.63, 2.71, 2.79, 2.98]}, "next_atom_beyond_those_A": 3.17, "Voronoi_volume_A3": 14.4, "from_the_nearest_Mo_site_A": 0.39}, "emptiest_Mo_site_before_it_was_emptied": {"height_A": 0.13, "neighbours_A": {"Mo": [2.51, 2.57, 2.58, 2.64, 2.73, 2.82, 2.86, 3.0, 3.04]}, "next_atom_beyond_those_A": 3.26, "Voronoi_volume_A3": 16.4}, "nearest_atom_to_that_site_now_A": 1.35, "Be_to_that_A": 5.94, "host_atoms_well_off_their_sites": 1, "over_the_lowest_form_eV": {"r²SCAN": 0.04}}, {"form": "D", "Be": {"height_A": 1.08, "neighbours_A": {"Mo": [2.49, 2.51, 2.54, 2.55, 2.58, 2.64, 2.7, 2.83, 2.94]}, "next_atom_beyond_those_A": 3.21, "Voronoi_volume_A3": 14.4, "from_the_nearest_Mo_site_A": 0.35}, "emptiest_Mo_site_before_it_was_emptied": {"height_A": 0.29, "neighbours_A": {"Mo": [2.51, 2.57, 2.59, 2.64, 2.72, 2.76, 2.78, 2.94, 3.03]}, "next_atom_beyond_those_A": 3.26, "Voronoi_volume_A3": 15.8}, "nearest_atom_to_that_site_now_A": 1.52, "Be_to_that_A": 3.26, "host_atoms_well_off_their_sites": 2, "over_the_lowest_form_eV": {"r²SCAN": 0.07}}, {"form": "E", "Be": {"height_A": 0.6, "neighbours_A": {"Mo": [2.38, 2.4, 2.41, 2.47, 2.51, 2.6, 2.66, 2.73, 2.74]}, "next_atom_beyond_those_A": 3.83, "Voronoi_volume_A3": 13.3, "from_the_nearest_Mo_site_A": 1.01, "Bader_charge_e": 1.06}, "emptiest_Mo_site_before_it_was_emptied": {"height_A": 1.01, "neighbours_A": {"Mo": [2.57, 2.58, 2.64, 2.65, 2.72, 2.75, 2.8, 3.01, 3.05, 3.17, 3.19]}, "next_atom_beyond_those_A": 3.34, "Voronoi_volume_A3": 16.0}, "nearest_atom_to_that_site_now_A": 2.33, "Be_to_that_A": 2.65, "host_atoms_well_off_their_sites": 2, "over_the_lowest_form_eV": {"r²SCAN": 0.98}}, {"form": "F", "Be": {"height_A": 0.61, "neighbours_A": {"Mo": [2.39, 2.4, 2.41, 2.46, 2.49, 2.62, 2.67, 2.73, 2.74]}, "next_atom_beyond_those_A": 3.85, "Voronoi_volume_A3": 13.3, "from_the_nearest_Mo_site_A": 1.17, "Bader_charge_e": 1.05}, "emptiest_Mo_site_before_it_was_emptied": {"height_A": 1.04, "neighbours_A": {"Mo": [2.57, 2.63, 2.65, 2.65, 2.69, 2.79, 2.83, 3.03, 3.06, 3.11, 3.13, 3.17, 3.32]}, "next_atom_beyond_those_A": 4.13, "Voronoi_volume_A3": 15.8}, "nearest_atom_to_that_site_now_A": 2.35, "Be_to_that_A": 2.66, "host_atoms_well_off_their_sites": 2, "over_the_lowest_form_eV": {"r²SCAN": 0.99}}, {"form": "G", "Be": {"height_A": 0.61, "neighbours_A": {"Mo": [2.38, 2.4, 2.41, 2.42, 2.47, 2.49, 2.55, 2.6, 2.77]}, "next_atom_beyond_those_A": 3.93, "Voronoi_volume_A3": 12.4, "from_the_nearest_Mo_site_A": 1.11}, "emptiest_Mo_site_before_it_was_emptied": {"height_A": 3.04, "neighbours_A": {"Mo": [2.64, 2.65, 2.7, 2.72, 2.72, 2.73, 2.74, 2.74]}, "next_atom_beyond_those_A": 3.12, "Voronoi_volume_A3": 15.6}, "nearest_atom_to_that_site_now_A": 2.27, "Be_to_that_A": 2.75, "host_atoms_well_off_their_sites": 2, "over_the_lowest_form_eV": {"r²SCAN": 1.65}}, {"form": "H", "Be": {"height_A": 2.61, "neighbours_A": {"Mo": [2.48, 2.57, 2.59, 2.6, 2.62, 2.69, 2.78, 2.86, 2.94, 2.99, 3.13, 3.16]}, "next_atom_beyond_those_A": 4.2, "Voronoi_volume_A3": 15.2, "from_the_nearest_Mo_site_A": 0.18, "Bader_charge_e": 0.91}, "emptiest_Mo_site_before_it_was_emptied": {"height_A": 1.51, "neighbours_A": {"Mo": [2.69, 2.69, 2.76, 2.76, 2.79, 2.8, 2.83]}, "next_atom_beyond_those_A": 3.17, "Voronoi_volume_A3": 17.5}, "nearest_atom_to_that_site_now_A": 2.54, "Be_to_that_A": 2.89, "over_the_lowest_form_eV": {"r²SCAN": 2.31}}, {"form": "I", "Be": {"height_A": 1.69, "neighbours_A": {"Mo": [2.6, 2.62, 2.68, 2.68, 2.68, 2.71]}, "next_atom_beyond_those_A": 3.03, "Voronoi_volume_A3": 17.4, "from_the_nearest_Mo_site_A": 0.24, "Bader_charge_e": 0.7}, "emptiest_Mo_site_before_it_was_emptied": {"height_A": 2.45, "neighbours_A": {"Mo": [2.59, 2.64, 2.64, 2.72, 2.73, 2.76, 2.78, 2.8, 3.06, 3.08, 3.13, 3.13, 3.16]}, "next_atom_beyond_those_A": 4.29, "Voronoi_volume_A3": 15.4}, "nearest_atom_to_that_site_now_A": 2.21, "Be_to_that_A": 2.84, "over_the_lowest_form_eV": {"r²SCAN": 2.45}}], "lowest_form_over_the_lowest_state_of_Be_here_eV": {"r²SCAN": 1.3, "PBEsol": 1.31, "RPBE": 1.24}, "main_hops": [{"hop": 1, "between_forms": ["E", "C"], "atoms_that_move_A": [["Be", 2.97], ["Mo", 1.08]], "Be_at_the_top": {"height_A": 1.02, "neighbours_A": {"Mo": [2.29, 2.32, 2.32, 2.34, 2.37, 2.49, 2.71]}, "next_atom_beyond_those_A": 3.32, "Voronoi_volume_A3": 13.9, "Bader_charge_e": 1.3}, "top_over_its_two_ends_eV": {"r²SCAN": [0.71, 1.65]}, "top_over_the_lowest_form_eV": {"r²SCAN": 1.69}}, {"hop": 2, "between_forms": ["G", "E"], "atoms_that_move_A": [["Mo", 2.07]], "Mo_at_the_top": {"height_A": 2.05, "neighbours_A": {"Mo": [2.48, 2.58, 2.69, 2.71, 2.97, 3.02], "Be": [2.51]}, "next_atom_beyond_those_A": 3.17, "Voronoi_volume_A3": 18.2, "Bader_charge_e": 0.05}, "top_over_its_two_ends_eV": {"r²SCAN": [0.16, 0.82]}, "top_over_the_lowest_form_eV": {"r²SCAN": 1.81}}, {"hop": 3, "between_forms": ["G", "F"], "atoms_that_move_A": [["Mo", 2.41]], "Mo_at_the_top": {"height_A": 2.04, "neighbours_A": {"Mo": [2.48, 2.58, 2.68, 2.71, 2.97, 3.0], "Be": [2.5]}, "next_atom_beyond_those_A": 3.17, "Voronoi_volume_A3": 18.2, "Bader_charge_e": 0.05}, "top_over_its_two_ends_eV": {"r²SCAN": [0.18, 0.84]}, "top_over_the_lowest_form_eV": {"r²SCAN": 1.83}}, {"hop": 4, "between_forms": ["one that isn't listed", "one that isn't listed"], "atoms_that_move_A": [["Be", 2.86], ["Mo", 2.29], ["Mo", 1.28]], "Be_at_the_top": {"height_A": 2.67, "neighbours_A": {"Mo": [2.55, 2.56, 2.58, 2.58, 2.58, 2.6]}, "next_atom_beyond_those_A": 3.01, "Voronoi_volume_A3": 17.5}, "top_over_the_lowest_form_eV": {"r²SCAN": 2.74}}, {"hop": 5, "between_forms": ["one that isn't listed", "one that isn't listed"], "atoms_that_move_A": [["Mo", 2.48], ["Mo", 1.3], ["Mo", 1.0], ["Mo", 0.9]], "Mo_at_the_top": {"height_A": 0.73, "neighbours_A": {"Mo": [2.52, 2.58, 2.6, 2.62, 2.64, 2.69, 2.81, 2.9], "Be": [2.54]}, "next_atom_beyond_those_A": 3.79, "Voronoi_volume_A3": 15.4, "Bader_charge_e": -0.46}, "top_over_the_lowest_form_eV": {"r²SCAN": 2.78}}, {"hop": 6, "between_forms": ["H", "I"], "atoms_that_move_A": [["Be", 2.95]], "Be_at_the_top": {"height_A": 2.07, "neighbours_A": {"Mo": [2.47, 2.52, 2.57, 2.58, 2.65, 2.66]}, "next_atom_beyond_those_A": 3.13, "Voronoi_volume_A3": 18.4, "Bader_charge_e": 1.08}, "top_over_its_two_ends_eV": {"r²SCAN": [0.52, 0.38]}, "top_over_the_lowest_form_eV": {"r²SCAN": 2.83}}], "lowest_route_along_[001]": {"hops_in_a_repeat": 21, "repeat_A": {"[001]": 12.6, "[1-20]": 0.0}, "highest_hop": 3, "migration_barrier_eV": {"r²SCAN": 1.83, "PBEsol": 1.72, "RPBE": 1.6}}, "lowest_route_along_[1-20]": {"hops_in_a_repeat": 17, "repeat_A": {"[001]": 0.0, "[1-20]": 7.04}, "highest_hop": 6, "migration_barrier_eV": {"r²SCAN": 2.83, "PBEsol": 2.8, "RPBE": 2.57}}}, {"defect": "Be as an interstitial, or on a site beside an interstitial Mo atom", "searched": {"PET-MAD": {"starts": 347, "forms": 114, "paths": 711}, "r²SCAN": {"forms": 18, "paths": 15, "further_tops_looked_at": 14}}, "forms": [{"form": "A", "Be": {"height_A": 1.09, "neighbours_A": {"Mo": [2.27, 2.27, 2.32, 2.33, 2.33, 2.34, 2.35, 2.58]}, "next_atom_beyond_those_A": 3.13, "Voronoi_volume_A3": 10.7, "from_the_nearest_Mo_site_A": 1.85, "Bader_charge_e": 1.12}, "over_the_lowest_form_eV": {"r²SCAN": 0.0}}, {"form": "B", "Be": {"height_A": 1.1, "neighbours_A": {"Mo": [2.27, 2.28, 2.32, 2.33, 2.33, 2.34, 2.35, 2.58]}, "next_atom_beyond_those_A": 3.13, "Voronoi_volume_A3": 10.7, "from_the_nearest_Mo_site_A": 1.36, "Bader_charge_e": 1.12}, "host_atoms_well_off_their_sites": 3, "over_the_lowest_form_eV": {"r²SCAN": 0.04}}, {"form": "C", "Be": {"height_A": 1.1, "neighbours_A": {"Mo": [2.27, 2.27, 2.32, 2.33, 2.33, 2.34, 2.34, 2.58]}, "next_atom_beyond_those_A": 3.14, "Voronoi_volume_A3": 10.7, "from_the_nearest_Mo_site_A": 1.17, "Bader_charge_e": 1.12}, "Mo_atom_farthest_off_a_site": {"height_A": 0.41, "neighbours_A": {"Be": [2.27], "Mo": [2.45, 2.57, 2.72, 2.72, 2.78, 2.86, 2.86]}, "next_atom_beyond_those_A": 2.99, "Voronoi_volume_A3": 15.2, "from_the_nearest_Mo_site_A": 1.38}, "Be_to_that_A": 2.27, "host_atoms_well_off_their_sites": 5, "over_the_lowest_form_eV": {"r²SCAN": 0.04}}, {"form": "D", "Be": {"height_A": 0.0, "neighbours_A": {"Mo": [2.21, 2.21, 2.4, 2.41]}, "next_atom_beyond_those_A": 2.7, "Voronoi_volume_A3": 12.7, "from_the_nearest_Mo_site_A": 1.74, "Bader_charge_e": 0.99}, "over_the_lowest_form_eV": {"r²SCAN": 0.18}}, {"form": "E", "Be": {"height_A": 2.38, "neighbours_A": {"Mo": [2.25, 2.32, 2.32, 2.63, 2.63, 2.66, 2.68, 2.7, 2.74]}, "next_atom_beyond_those_A": 3.27, "Voronoi_volume_A3": 12.7, "from_the_nearest_Mo_site_A": 0.88, "Bader_charge_e": 1.03}, "Mo_atom_farthest_off_a_site": {"height_A": 0.24, "neighbours_A": {"Be": [2.25], "Mo": [2.54, 2.56, 2.57]}, "next_atom_beyond_those_A": 2.95, "Voronoi_volume_A3": 15.6, "from_the_nearest_Mo_site_A": 1.39}, "Be_to_that_A": 2.25, "host_atoms_well_off_their_sites": 1, "over_the_lowest_form_eV": {"r²SCAN": 0.41}}, {"form": "F", "Be": {"height_A": 0.64, "neighbours_A": {"Mo": [2.27, 2.35, 2.38, 2.43, 2.48]}, "next_atom_beyond_those_A": 2.74, "Voronoi_volume_A3": 13.6, "from_the_nearest_Mo_site_A": 0.93, "Bader_charge_e": 1.07}, "Mo_atom_farthest_off_a_site": {"height_A": 0.07, "neighbours_A": {"Mo": [2.35, 2.53, 2.61, 2.67, 2.72, 2.76, 2.88, 3.02], "Be": [2.83]}, "next_atom_beyond_those_A": 3.1, "Voronoi_volume_A3": 15.4, "from_the_nearest_Mo_site_A": 1.4}, "Be_to_that_A": 2.83, "host_atoms_well_off_their_sites": 2, "over_the_lowest_form_eV": {"r²SCAN": 2.2}}], "lowest_form_over_the_lowest_state_of_Be_here_eV": {"r²SCAN": 0.88, "PBEsol": 0.91, "RPBE": 0.87}, "main_hops": [{"hop": 1, "between_forms": ["one that isn't listed", "one that isn't listed"], "atoms_that_move_A": [["Be", 1.58], ["Mo", 1.09], ["Mo", 1.07], ["Mo", 1.07], ["Mo", 0.93], ["Mo", 0.93]], "Be_at_the_top": {"height_A": 0.12, "neighbours_A": {"Mo": [2.18, 2.21, 2.34, 2.44, 2.56, 2.59]}, "next_atom_beyond_those_A": 2.83, "Voronoi_volume_A3": 13.3, "Bader_charge_e": 0.92}, "top_over_the_lowest_form_eV": {"r²SCAN": 1.05}}, {"hop": 2, "between_forms": ["D", "D"], "atoms_that_move_A": [["Be", 3.14]], "Be_at_the_top": {"height_A": 0.17, "neighbours_A": {"Mo": [2.16, 2.19, 2.38, 2.42, 2.47, 2.65]}, "next_atom_beyond_those_A": 2.99, "Voronoi_volume_A3": 13.0, "Bader_charge_e": 0.94}, "top_over_its_two_ends_eV": {"r²SCAN": [0.94, 0.94]}, "top_over_the_lowest_form_eV": {"r²SCAN": 1.13}}, {"hop": 3, "between_forms": ["F", "E"], "atoms_that_move_A": [["Be", 2.56], ["Mo", 1.86], ["Mo", 1.63], ["Mo", 1.36]], "Be_at_the_top": {"height_A": 0.85, "neighbours_A": {"Mo": [2.4, 2.41, 2.54, 2.58, 2.68, 2.8, 2.86, 2.89, 2.94, 2.98, 3.11]}, "next_atom_beyond_those_A": 3.53, "Voronoi_volume_A3": 14.7, "Bader_charge_e": 0.94}, "top_over_its_two_ends_eV": {"r²SCAN": [0.64, 2.43]}, "top_over_the_lowest_form_eV": {"r²SCAN": 2.84}}, {"hop": 4, "between_forms": ["E", "E"], "atoms_that_move_A": [["Mo", 3.05], ["Mo", 2.99], ["Mo", 2.91]], "Mo_at_the_top": {"height_A": 0.05, "neighbours_A": {"Mo": [2.32, 2.46, 2.54, 2.61, 2.79, 2.81, 2.82]}, "next_atom_beyond_those_A": 3.0, "Voronoi_volume_A3": 15.4, "Bader_charge_e": -0.13}, "top_over_its_two_ends_eV": {"r²SCAN": [2.62, 2.62]}, "top_over_the_lowest_form_eV": {"r²SCAN": 3.03}}], "lowest_route_along_[001]": {"hops_in_a_repeat": 7, "repeat_A": {"[001]": 12.6, "[1-20]": 0.0}, "highest_hop": 2, "migration_barrier_eV": {"r²SCAN": 1.13, "PBEsol": 1.14, "RPBE": 1.08}}, "lowest_route_along_[1-20]": {"hops_in_a_repeat": 9, "repeat_A": {"[001]": 0.0, "[1-20]": 7.04}, "highest_hop": 4, "migration_barrier_eV": {"r²SCAN": 3.03, "PBEsol": 2.94, "RPBE": 2.79}}}], "result": {"in the perfect crystal": {"carried_in_r²SCAN_by": "Be as an interstitial, or on a site beside an interstitial Mo atom", "activation_energy_eV": {"r²SCAN": 3.95, "PBEsol": 3.96, "RPBE": 3.72}}, "along [001]": {"carried_in_r²SCAN_by": "Be as an interstitial, or on a site beside an interstitial Mo atom", "activation_energy_eV": {"r²SCAN": 2.01, "PBEsol": 2.05, "RPBE": 1.95}}, "along [1-20]": {"carried_in_r²SCAN_by": "Be as an interstitial, or on a site beside an interstitial Mo atom", "activation_energy_eV": {"r²SCAN": 3.92, "PBEsol": 3.85, "RPBE": 3.66}}, "segregation_energy_eV_negative_if_bound": {"r²SCAN": -1.53, "PBEsol": -1.45, "RPBE": -1.45}, "easiest_top_over_the_lowest_state_in_the_perfect_crystal_eV": {"r²SCAN": 0.48, "PBEsol": 0.6, "RPBE": 0.5}, "easiest_direction_less_the_perfect_crystal_eV": {"r²SCAN": -1.94, "PBEsol": -1.91, "RPBE": -1.77}, "agreement": "The methods agree on the sign. In r²SCAN, PBEsol and RPBE the activation energy is lower along the boundary. They span 0.17 eV, or 9% of the largest.", "with_the_segregation_energy_counted": {"about": "That difference plus the segregation energy is the change in the activation energy of the flux of Be, while it's dilute and in equilibrium with the perfect crystal. A strongly bound one soon fills its sites, and then gains less.", "easiest_direction_less_the_perfect_crystal_eV": {"r²SCAN": -3.47, "PBEsol": -3.36, "RPBE": -3.22}, "agreement": "The methods agree on the sign. In r²SCAN, PBEsol and RPBE that flux has a lower activation energy along the boundary. They span 0.25 eV, or 7% of the largest."}, "log10_rates": {"about": "The common logarithm of (kT/h) exp(−E/kT), per second, with that activation energy as E. The prefactor is assumed, and entropies and correlation are left out, so it may be off by a few powers of ten.", "at_100_C": {"easiest direction": {"r²SCAN": -14.3, "PBEsol": -14.8, "RPBE": -13.4, "spread": 1.4}, "perfect crystal": {"r²SCAN": -40.5, "PBEsol": -40.6, "RPBE": -37.4, "spread": 3.2}}, "at_400_C": {"easiest direction": {"r²SCAN": -1.9, "PBEsol": -2.2, "RPBE": -1.5, "spread": 0.7}, "perfect crystal": {"r²SCAN": -16.4, "PBEsol": -16.5, "RPBE": -14.7, "spread": 1.8}}}}, "structures": {"of": "Be as an interstitial, or on a site beside an interstitial Mo atom, at the boundary, relaxed in r²SCAN", "cell_A": [[12.6031, 0.0, 0.0], [0.0, 7.0453, 0.0], [0.0, 0.0, 26.1918]], "boundary_at_z_A": 13.1, "symbols": "Mo Mo Mo Mo Mo Mo Mo Mo Mo Mo Mo Mo Mo Mo Mo Mo Mo Mo Mo Mo Mo Mo Mo Mo Mo Mo Mo Mo Mo Mo Mo Mo Mo Mo Mo Mo Mo Mo Mo Mo Mo Mo Mo Mo Mo Mo Mo Mo Mo Mo Mo Mo Mo Mo Mo Mo Mo Mo Mo Mo Mo Mo Mo Mo Mo Mo Mo Mo Mo Mo Mo Mo Mo Mo Mo Mo Mo Mo Mo Mo Mo Mo Mo Mo Mo Mo Mo Mo Mo Mo Mo Mo Mo Mo Mo Mo Mo Mo Mo Mo Mo Mo Mo Mo Mo Mo Mo Mo Mo Mo Mo Mo Mo Mo Mo Mo Mo Mo Mo Mo Mo Mo Mo Mo Mo Mo Mo Mo Mo Mo Mo Mo Mo Mo Mo Mo Mo Mo Mo Mo Mo Mo Mo Mo Mo Mo Be", "lowest_form_A": [[9.45, 1.68, 0.0], [4.4, 1.76, 0.13], [6.96, 1.77, 0.29], [11.81, 4.15, 1.01], [2.4, 4.18, 1.03], [8.64, 4.18, 1.04], [5.54, 4.22, 1.05], [0.78, 6.44, 1.41], [10.29, 6.4, 1.43], [3.93, 6.38, 1.48], [7.13, 6.35, 1.51], [11.78, 6.35, 24.68], [2.38, 6.38, 24.72], [8.61, 6.4, 24.76], [5.52, 6.44, 24.79], [0.76, 4.22, 25.15], [10.26, 4.18, 25.15], [3.9, 4.18, 25.16], [7.09, 4.15, 25.18], [11.94, 1.77, 25.9], [1.9, 1.76, 26.06], [11.82, 1.43, 2.27], [2.43, 1.42, 2.37], [8.66, 1.41, 2.45], [5.53, 1.4, 2.48], [0.81, 3.54, 3.02], [10.24, 3.54, 3.04], [3.98, 3.55, 3.07], [7.09, 3.55, 3.08], [11.84, 5.69, 3.65], [2.38, 5.69, 3.69], [8.68, 5.68, 3.71], [5.53, 5.68, 3.74], [0.8, 0.72, 4.39], [10.27, 0.72, 4.41], [3.95, 0.72, 4.44], [7.1, 0.72, 4.46], [11.83, 2.86, 5.1], [2.38, 2.86, 5.13], [8.68, 2.86, 5.16], [5.52, 2.87, 5.19], [0.8, 4.97, 5.8], [10.26, 4.97, 5.8], [3.95, 4.98, 5.84], [7.1, 4.98, 5.85], [11.83, 7.09, 6.49], [2.38, 0.04, 6.52], [8.68, 7.09, 6.54], [5.52, 0.04, 6.57], [0.8, 2.15, 7.22], [10.25, 2.15, 7.23], [3.95, 2.15, 7.26], [7.1, 2.15, 7.27], [11.83, 4.26, 7.88], [2.38, 4.26, 7.91], [8.68, 4.26, 7.92], [5.53, 4.26, 7.98], [0.8, 6.41, 8.6], [10.24, 6.41, 8.61], [3.96, 6.4, 8.66], [7.09, 6.4, 8.67], [11.83, 1.47, 9.34], [2.38, 1.45, 9.36], [8.67, 1.45, 9.37], [5.52, 1.42, 9.42], [0.78, 3.58, 9.99], [10.26, 3.58, 10.0], [3.94, 3.57, 10.05], [7.1, 3.57, 10.06], [11.82, 5.76, 10.57], [2.36, 5.71, 10.61], [8.68, 5.72, 10.62], [5.52, 5.67, 10.83], [0.83, 0.8, 11.56], [10.22, 0.79, 11.56], [3.98, 0.68, 11.66], [7.06, 0.67, 11.66], [11.82, 2.95, 12.08], [2.34, 2.93, 12.06], [8.69, 2.92, 12.06], [5.52, 2.93, 12.08], [0.64, 5.36, 12.67], [3.07, 5.38, 13.09], [7.96, 5.36, 13.1], [5.51, 5.25, 13.43], [0.82, 2.76, 14.15], [10.2, 2.76, 14.15], [3.95, 2.84, 14.14], [7.07, 2.83, 14.15], [11.81, 0.51, 14.49], [2.33, 0.62, 14.53], [8.69, 0.62, 14.54], [5.51, 0.7, 14.61], [0.84, 5.57, 15.44], [10.18, 5.57, 15.44], [3.94, 5.62, 15.57], [7.08, 5.62, 15.57], [11.81, 3.4, 16.25], [2.37, 3.47, 16.17], [8.64, 3.47, 16.18], [5.5, 3.49, 16.2], [0.78, 1.31, 16.8], [10.22, 1.3, 16.81], [3.93, 1.36, 16.83], [7.08, 1.35, 16.84], [11.8, 6.29, 17.5], [2.35, 6.31, 17.54], [8.65, 6.31, 17.55], [5.51, 6.32, 17.57], [0.79, 4.17, 18.25], [10.22, 4.17, 18.26], [3.93, 4.18, 18.28], [7.08, 4.18, 18.29], [11.8, 2.04, 18.95], [2.35, 2.07, 18.94], [8.65, 2.07, 18.95], [5.5, 2.07, 18.97], [0.78, -0.04, 19.63], [10.22, 7.0, 19.64], [3.93, -0.03, 19.67], [7.08, 7.01, 19.69], [11.8, 4.9, 20.34], [2.35, 4.91, 20.36], [8.65, 4.9, 20.38], [5.5, 4.91, 20.39], [0.77, 2.8, 21.02], [10.22, 2.8, 21.04], [3.92, 2.81, 21.06], [7.07, 2.8, 21.09], [11.8, 0.66, 21.74], [2.36, 0.67, 21.76], [8.64, 0.67, 21.77], [5.5, 0.67, 21.79], [0.78, 5.63, 22.46], [10.22, 5.63, 22.48], [3.93, 5.64, 22.5], [7.07, 5.65, 22.53], [11.81, 3.51, 23.11], [2.33, 3.51, 23.13], [8.66, 3.51, 23.16], [5.49, 3.51, 23.17], [0.77, 1.37, 23.72], [10.24, 1.38, 23.75], [3.88, 1.39, 23.83], [7.08, 1.41, 23.92], [10.38, 5.35, 12.67], [11.81, 4.45, 14.18]], "top_of_the_easiest_route_A": [[9.45, 1.68, 0.0], [4.4, 1.76, 0.13], [6.96, 1.77, 0.29], [11.81, 4.15, 1.01], [2.4, 4.18, 1.03], [8.64, 4.18, 1.04], [5.54, 4.22, 1.05], [0.78, 6.44, 1.41], [10.29, 6.4, 1.43], [3.93, 6.38, 1.48], [7.13, 6.35, 1.51], [11.78, 6.35, 24.68], [2.38, 6.38, 24.72], [8.61, 6.4, 24.76], [5.52, 6.44, 24.79], [0.76, 4.22, 25.15], [10.26, 4.18, 25.15], [3.9, 4.18, 25.16], [7.09, 4.15, 25.18], [11.94, 1.77, 25.9], [1.9, 1.76, 26.06], [11.83, 1.43, 2.27], [2.44, 1.42, 2.36], [8.68, 1.4, 2.45], [5.55, 1.4, 2.47], [0.83, 3.54, 3.02], [10.26, 3.54, 3.03], [3.99, 3.55, 3.06], [7.11, 3.54, 3.08], [11.86, 5.68, 3.65], [2.4, 5.68, 3.68], [8.71, 5.67, 3.71], [5.55, 5.67, 3.72], [0.82, 0.72, 4.38], [10.29, 0.71, 4.41], [3.97, 0.72, 4.42], [7.13, 0.71, 4.45], [11.86, 2.86, 5.1], [2.4, 2.86, 5.11], [8.71, 2.85, 5.16], [5.56, 2.86, 5.17], [0.84, 4.97, 5.78], [10.29, 4.96, 5.81], [3.99, 4.97, 5.81], [7.14, 4.97, 5.84], [11.86, 7.08, 6.49], [2.41, 0.04, 6.5], [8.72, 7.07, 6.54], [5.57, 0.03, 6.55], [0.83, 2.15, 7.2], [10.29, 2.14, 7.23], [3.99, 2.16, 7.22], [7.15, 2.14, 7.25], [11.87, 4.25, 7.88], [2.42, 4.27, 7.89], [8.73, 4.24, 7.94], [5.58, 4.26, 7.94], [0.85, 6.4, 8.59], [10.3, 6.38, 8.63], [4.01, 6.39, 8.59], [7.16, 6.38, 8.66], [11.87, 1.44, 9.32], [2.42, 1.47, 9.3], [8.74, 1.41, 9.38], [5.61, 1.43, 9.34], [0.82, 3.6, 9.96], [10.32, 3.54, 10.02], [3.99, 3.6, 9.99], [7.17, 3.55, 10.04], [11.88, 5.71, 10.61], [2.43, 5.75, 10.62], [8.8, 5.67, 10.72], [5.63, 5.64, 10.77], [0.82, 0.8, 11.42], [10.27, 0.69, 11.62], [4.18, 0.76, 11.34], [7.15, 0.61, 11.68], [11.88, 2.88, 12.04], [2.36, 3.04, 11.99], [8.73, 2.86, 12.06], [5.54, 2.95, 12.04], [0.69, 5.37, 12.82], [10.73, 5.26, 12.97], [3.18, 5.47, 13.11], [8.21, 5.25, 13.21], [5.65, 5.29, 13.39], [0.82, 2.87, 14.1], [10.2, 2.83, 14.13], [3.92, 2.85, 14.1], [7.03, 2.8, 14.14], [11.77, 0.59, 14.54], [2.16, 0.58, 15.01], [8.61, 0.65, 14.56], [5.36, 0.69, 14.59], [0.66, 5.54, 15.44], [10.12, 5.62, 15.47], [3.88, 5.59, 15.59], [7.02, 5.64, 15.58], [11.75, 3.47, 16.15], [2.32, 3.49, 16.2], [8.59, 3.48, 16.16], [5.47, 3.49, 16.19], [0.68, 1.36, 16.87], [10.17, 1.36, 16.8], [3.89, 1.37, 16.88], [7.02, 1.37, 16.84], [11.74, 6.31, 17.54], [2.3, 6.29, 17.64], [8.61, 6.32, 17.55], [5.46, 6.32, 17.59], [0.72, 4.19, 18.26], [10.17, 4.19, 18.25], [3.89, 4.19, 18.3], [7.04, 4.19, 18.3], [11.75, 2.08, 18.94], [2.31, 2.09, 18.98], [8.61, 2.08, 18.95], [5.47, 2.08, 18.98], [0.73, -0.03, 19.66], [10.18, 7.02, 19.64], [3.9, -0.02, 19.69], [7.04, 7.02, 19.69], [11.76, 4.92, 20.35], [2.32, 4.91, 20.4], [8.62, 4.91, 20.38], [5.47, 4.92, 20.4], [0.74, 2.82, 21.03], [10.19, 2.81, 21.03], [3.9, 2.81, 21.08], [7.04, 2.81, 21.09], [11.77, 0.68, 21.75], [2.33, 0.68, 21.77], [8.62, 0.68, 21.77], [5.48, 0.68, 21.8], [0.75, 5.64, 22.47], [10.2, 5.64, 22.48], [3.91, 5.65, 22.51], [7.05, 5.65, 22.53], [11.8, 3.51, 23.12], [2.32, 3.52, 23.14], [8.65, 3.51, 23.16], [5.48, 3.51, 23.18], [0.75, 1.37, 23.72], [10.23, 1.38, 23.74], [3.86, 1.4, 23.83], [7.07, 1.41, 23.92], [2.67, 0.83, 12.93]]}, "notes_on_the_results": {"doubts": ["For Be as an interstitial, or on a site beside an interstitial Mo atom, at the boundary: its highest hop along [1-20] moves 3 atoms at once, by 8.9 Å in all, in a cell only 7.0 Å wide, so its barrier may depend on that width."]}, "run_times": ["search for forms and paths on the learned potential PET-MAD, 28 runs (127 to 147 atoms): 1 to 3,152 s each on 8 vCPUs (AMD EPYC 9755).", "search for forms and paths on the learned potential PET-MAD, 2 runs (145 to 147 atoms): 6,409 to 6,797 s each on 16 vCPUs (AMD EPYC 9755).", "force constants on the learned potential PET-MAD, from which DFT's optimiser starts, 27 runs (145 to 147 atoms): 44 to 490 s each on 8 vCPUs (AMD EPYC 9755).", "r²SCAN relaxations of forms, paths and saddles in the DFT code, 32 runs (145 to 147 atoms): 13 to 278 s each on one H100.", "r²SCAN single point, with a search for lower electronic states, in the DFT code, 37 runs (127 to 147 atoms): 33 to 64 s each on one H100.", "PBEsol stresses of the perfect crystal, for its lattice, in the DFT code (1 atoms): 5 s on 16 vCPUs (AMD EPYC).", "PBEsol single point, with a search for lower electronic states, in the DFT code, 18 runs (127 to 147 atoms): 22 to 39 s each on one H100.", "RPBE stresses of the perfect crystal, for its lattice, in the DFT code (1 atoms): 4 s on 16 vCPUs (AMD EPYC).", "RPBE single point, with a search for lower electronic states, in the DFT code, 18 runs (127 to 147 atoms): 16 to 37 s each on one H100.", "r²SCAN single point, with a search for lower electronic states, in the DFT code (146 atoms): 46 s on one H200.", "PBEsol single point, with a search for lower electronic states, in the DFT code (146 atoms): 21 s on one H200.", "RPBE single point, with a search for lower electronic states, in the DFT code (146 atoms): 22 s on one H200.", "r²SCAN relaxations of forms, paths and saddles in the DFT code, 12 runs (127 to 129 atoms): 339 to 1,246 s each on 8 vCPUs (AMD EPYC 9755).", "r²SCAN single point, with a search for lower electronic states, in the DFT code (128 atoms): 265 s on 16 vCPUs (AMD EPYC).", "PBEsol single point, with a search for lower electronic states, in the DFT code (128 atoms): 143 s on 16 vCPUs (AMD EPYC).", "RPBE single point, with a search for lower electronic states, in the DFT code (128 atoms): 108 s on 16 vCPUs (AMD EPYC)."]}